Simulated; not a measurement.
{"formula": "BaRuB", "space_group": "P4/nmm", "property": "magnetic ground state among collinear orders", "method": {"name": "r²SCAN+rVV10", "program": "dft", "known_error": "On metals with no moment on V to Ni or in an f shell in our tests, it told rightly whether a magnet has a net moment or is an antiferromagnet in 4 of 7, gave moments to 7 of 18 that have no magnetic order, and made weak magnets' moments several times too large. Its competing phases and elements may have used any of our builds. Put on one zero, their energies agreed within 0.13 meV per atom in nine of ten, but about one magnetic run in fifty ended in another state."}, "notes": ["The moments are spins alone, and a site's is that within a sphere whose radius is about 0.4 of its atom's shortest bond."], "caution": "Some of these results are doubtful; see the notes after them.", "values": {"magnetic_order": "antiferromagnetic", "kind_of_order_is_decided_in_this_method": false, "net_moment_μB_per_formula_unit": 0.0, "site_moments_μB": {"Ba": [0.09, -0.09], "B": [0.02, -0.02]}, "list_of_orders": [{"order": "the ground state's order (spins opposed in none of the Ba–Ba pairs at 4.05 Å, none at 4.99 Å and all at 5.89 Å)", "energy_meV_per_magnetic_atom": -1.1}, {"order": "parallel spins", "energy_meV_per_magnetic_atom": 0}, {"order": "spins opposed in half of the Ru–Ru pairs at 2.86 Å, half of the Ba–Ba pairs at 4.05 Å, half at 4.99 Å and half at 5.89 Å", "energy_meV_per_magnetic_atom": 4.8}]}, "structure": {"origin_choice": 2, "cell": {"a": 4.052, "c": 9.221}, "sites": [["Ba", "2c", 0.25, 0.25, 0.2789], ["Ru", "2a", 0.75, 0.25, 0], ["B", "2c", 0.25, 0.25, 0.9353]], "relaxed_in": "r²SCAN+rVV10", "starting_structure": "a calculated one from the Alexandria database"}, "ground_state": {"method": "r²SCAN+rVV10", "program": "dft", "energy_above_hull_meV_per_atom": 0}, "notes_on_the_results": {"notes": ["By their coarse meshes of k-points, the list's energies can be several meV off.", "The magnetic order is undecided, since the lowest states are too close to rank with confidence. One of them has a net moment of 0.8 μB per formula unit, and the values are for another. Spins are parallel out to 5.73 Å, and opposed in all of the Ba–Ba pairs at 5.89 Å and in none at 7.59 Å. Each spin is spread over several atoms or lies between them. The spin density's absolute value adds up to 0.66 μB per formula unit, and the moments within atomic spheres, without their signs, to 0.11. The state that counts as parallel spins has a net moment of 0.78 μB per formula unit. DFT often gives a metal weak moments that the real one lacks, so this one's may not be real.", "This is the lowest state found from 19 collinear starts. The list's distances and energies, per Ba, are from rougher runs with fewer k-points, on the structure relaxed from parallel spins. With the two compared states relaxed and with the full k-points, this state lies 3.1 meV per Ba below parallel spins. Most of the moment lies outside the spheres of the atoms that count as magnetic, so these energies aren't couplings between those atoms' spins. The list leaves out the starts that lost their opposed spins, or that were compared only on other k-points, and some higher states. On the structure relaxed from parallel spins, this order lies 2.8 meV per Ba below them with the full k-points, and 3.6 below them with a finer mesh."]}}